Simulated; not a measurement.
{"formula": "LaRh2AsP", "space_group": "P4/nmm", "property": "magnetic ground state among collinear orders", "method": {"name": "r²SCAN", "program": "dft", "known_error": "On metals with no moment on V to Ni or in an f shell in our tests, it told rightly whether a magnet has a net moment or is an antiferromagnet in 4 of 7, gave moments to 7 of 18 that have no magnetic order, and made weak magnets' moments several times too large. Its competing phases and elements may have used any of our builds. Put on one zero, their energies agreed within 0.13 meV per atom in nine of ten, but about one magnetic run in fifty ended in another state."}, "notes": ["The moments are spins alone, and a site's is that within a sphere whose radius is about 0.4 of its atom's shortest bond.", "A label such as Rh1 counts that element's sites, in the structure's order.", "The polarisation is averaged over about 0.1 eV."], "caution": "Some of these results are doubtful; see the notes after them.", "values": {"magnetic_order": "ferromagnetic", "kind_of_order_is_decided_in_this_method": false, "net_moment_μB_per_formula_unit": 0.4, "magnetisation_T": 0.052, "site_moments_μB": {"Rh1": 0.35}, "spin_polarisation_at_fermi_level_percent": 16, "list_of_orders": [{"order": "parallel spins", "energy_meV_per_magnetic_atom": 0}, {"order": "spins opposed in none of the Rh1–Rh1 pairs at 3.01 Å and all at 9.77 Å", "energy_meV_per_magnetic_atom": 0.1}, {"order": "spins opposed in half of the Rh1–Rh1 pairs at 3.01 Å and none at 9.77 Å (0.2 μB on Rh)", "energy_meV_per_magnetic_atom": 8.3}, {"order": "spins opposed in half of the Rh1–Rh1 pairs at 3.01 Å and half at 9.77 Å (0.2 μB on Rh)", "energy_meV_per_magnetic_atom": 9.9}]}, "structure": {"origin_choice": 2, "cell": {"a": 4.262, "c": 9.771}, "sites": [["La", "2c", 0.25, 0.25, 0.2501], ["Rh", "2a", 0.75, 0.25, 0], ["Rh", "2c", 0.25, 0.25, 0.6291], ["As", "2b", 0.75, 0.25, 0.5], ["P", "2c", 0.25, 0.25, 0.8707]], "relaxed_in": "r²SCAN", "starting_structure": "a calculated one from the Open Quantum Materials Database"}, "ground_state": {"method": "r²SCAN", "program": "dft", "energy_above_hull_meV_per_atom": 116}, "notes_on_the_results": {"notes": ["By their coarse meshes of k-points, the list's energies can be several meV off.", "The magnetic order is undecided, since the lowest states are too close to rank with confidence. One of them has opposed spins and no net moment, and the values are for another. DFT often gives a metal weak moments that the real one lacks, so this one's may not be real.", "This is the lowest state found from ten collinear starts. The list's distances and energies, per magnetic atom, are from rougher runs with fewer k-points, on the structure relaxed from parallel spins. With the full k-points, and relaxed only where that promised a gain, the best other state lies within 0.1 meV per magnetic atom of it. The list leaves out further states, from +10.2 up. The atoms that count as magnetic here are half of the Rh.", "The ground state leaves out spin–orbit coupling, which is strong on Rh, and can change or remove the moments, and with them the order and any gap."]}}